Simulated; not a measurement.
{"formula": "NaF2", "space_group": "Immm", "property": "effective masses", "method": {"name": "r²SCAN without spin–orbit coupling or phonons, as the bare bands' conductivity masses, averaged over each edge's carriers at 300 K", "program": "The DFT code and BoltzTraP2 26.3.1"}, "notes": ["A carrier's mass is the harmonic mean over directions.", "The distance to the next band is the least at one k-point, among the states within 0.1 eV of the edge.", "The moments are held in their order, which a real crystal may have lost at 300 K. Another order, even of nearly the same energy, can halve or double a heavy mass.", "Values are capped at 50 mₑ. A heavier mass is only rough, and the interpolation's noise can make it far too light.", "The remaining notes are on the crystal's structure and ground state.", "Where the moments lie on non-metals, the gap in r²SCAN can be far narrower than a hybrid functional's.", "r²SCAN can choose the wrong magnetic order, or give one to a crystal that really has none."], "caution": "Some of these results are doubtful; see the notes after them.", "structure": {"cell": {"a": 4.095, "b": 4.295, "c": 4.296}, "sites": [["Na", "2a", 0, 0, 0], ["F", "4h", 0, 0.2272, 0.5]], "relaxed_in": "r²SCAN", "starting_structure": "a calculated one from the Alexandria database"}, "values": {"electron_mass_mₑ": 3.1, "electron_masses_by_direction_mₑ": {"along b": 1.1, "along a": 36, "along c": "over 50"}, "electron_density_of_states_mass_mₑ": 10, "effective_density_of_conduction_states_at_300_K_per_cm3": 8e+20, "distance_to_the_next_conduction_band_of_its_spin_eV": "over 5", "hole_mass_mₑ": 1.7, "hole_masses_by_direction_mₑ": {"along b": 0.62, "along c": 9.7, "along a": 11}, "hole_density_of_states_mass_mₑ": 14, "effective_density_of_valence_states_at_300_K_per_cm3": 1.4e+21, "distance_to_the_next_valence_band_of_its_spin_eV": 0.01}, "ground_state": {"method": "r²SCAN", "program": "dft", "energy_above_hull_meV_per_atom": 6, "magnetic_order": "antiferromagnetic"}, "notes_on_the_results": {"notes": ["Electrons: 1.08 mₑ along b, 36.3 along a and 66 along c, with a harmonic mean of 3.10. Their density-of-states mass, with all bands and valleys, is 10.1 mₑ. At the edge's own wavevector, the next band of its spin lies 7.46 eV higher. Among the states within 0.1 eV of the edge, that vertical distance falls to about 6.27 eV.", "The gap of these bands, 2.24 eV, is well under HSE06's, 3.97, so their edges may be other states than the real ones, or have other shapes.", "The magnetic cell is twice as large as the crystal's primitive cell. That folds the bands, so the next band can be the same one, brought from another wavevector.", "The remaining notes are on the crystal's structure and ground state.", "The crystal's relaxation began in space group C2/m with 3 atoms in the primitive cell, and ended within 0.03 Å of the higher symmetry of space group Immm."], "on_the_method": {"known_error": "We have no test on magnets or on bands as narrow as its electrons', whose masses depend strongly on the functional, and whose real carriers often hop as small polarons."}}, "run_times": {"this_property": ["r²SCAN single point with band energies, 5 runs (6 atoms, 486 k-points, spin-polarised): from 6 s (bands at 204 k-points) to 10 s (bands at 320 k-points) on 16 vCPUs (Intel Xeon), summing to 42 s.", "BoltzTraP2, band interpolation and Boltzmann transport (6 atoms, 8 bands, 739 irreducible k-points): 20 s on 4 vCPUs (AMD EPYC).", "Together these used 13 vCPU-minutes."]}}